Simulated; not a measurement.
{"material": "amorphous SiO₂/largely crystalline HfO₂ with an oxide layer of 50% Al and 50% Sc", "family": "dipole layers between amorphous silica and largely crystalline hafnia", "design": {"dopant": "Sc", "codopant": "Al", "share": 50}, "added_cations_1e14_per_cm2": {"Al": 3.63, "Sc": 3.63}, "method": "Learned potentials made this structure. NEP89 quenched the two films, and PET-MAD relaxed them, and then, with every mass set to 25 u, melted the middle of the stack at 5000 K, held it at 3200 K for 4.5 ps, cooled it to 1400 K in 9 ps and then to 100 K, and relaxed it. r²SCAN at 500 eV (PAW, Γ point, dipole correction) then relaxed it for up to 12 steps, towards 0.12 eV/Å. Atoms tagged 0 stayed where the potentials put them, and those tagged 2 moved as one body. The undoped stacks' and crystalline oxides' values were calculated beforehand in the DFT code, with the same PAW files. A threshold shift is the vacuum step of a blank, which is the same stack with a layer of HfO₂, less this stack's.", "check_against_measurements": "This method missed its check: for six elements, differences between mean shifts were 0.32 V off, where 0.25 was allowed and predicting no change gives 0.44. That supports a large change's direction, and not its size. The other quantities are unchecked. Measured with Al alone, in other stacks: +40 mV for each 10¹⁴/cm² (Suarez-Segovia et al., IEEE Electron Device Letters), and +0.12 V for 0.56 nm of its oxide (Zheng et al., IEEE Transactions on Electron Devices, 2022). Measured with Sc alone, in other stacks: −0.05 V for a whole film of its oxide, with fixed charge taken out (Adachi et al., ECS Transactions 11(4), 157, 2007).", "limits": "There is no silicon channel, gate metal or fixed charge, and the layer was put at the interface by hand. The potentials have no explicit long-range electrostatics. PET-MAD's energies favour large dipoles more than r²SCAN's do, so it probably exaggerates differences between layers. The slab's free faces can set its gap. The melt's height is fixed by an assumed volume for each oxide, which the added thickness mostly repeats.", "note": "This is one small glass. Its step scatters from glass to glass by 0.6 to 1.2 V, depending on the layer, so only the mean of many is a prediction. A state's shares are as the DFT code divides it among the atoms, and another division would give other shares.", "zero_of_the_shifts": "The blank only adds HfO₂ to HfO₂, which should shift nothing, yet its vacuum step lies 0.26 ± 0.05 V from that of the stack with no layer, for an unknown cause. So the zero of these shifts is unsure by about that much, and those from the blank were mostly more negative than the measured ones. This layer's mean shift is negative from the blank and positive from the stack with no layer, so the calculation doesn't show which way it moves a threshold.", "threshold_shift_of_all_cells_V": {"mean": -0.108, "standard_error": 0.071, "cells": 127, "mean_from_the_stack_with_no_layer": 0.156}, "r2SCAN": {"vacuum_step_hafnia_less_silica_eV": -1.028, "slab_gap_eV": 4.26, "highest_filled_state_shares": {"O": 0.95, "Si": 0.0, "Hf": 0.05, "Sc": 0.0, "Al": 0.0}, "lowest_empty_state_shares": {"O": 0.29, "Si": 0.01, "Hf": 0.35, "Sc": 0.34, "Al": 0.01}, "threshold_shift_V": 0.077, "largest_force_left_eV_per_angstrom": 0.101, "dopants": {"Al": {"effective_coordination_number": 3.9, "oxygen_bond_angstrom": 1.743, "share_of_its_oxygens_on_Si": 0.64, "share_of_its_oxygens_on_Hf": 0.43}, "Sc": {"effective_coordination_number": 4.47, "oxygen_bond_angstrom": 2.046, "share_of_its_oxygens_on_Si": 0.47, "share_of_its_oxygens_on_Hf": 0.63}}, "Si_O_Si_bridges": 39, "oxygens_on_one_Si": 18, "O_O_bonds": 0}, "structure_from_the_learned_potentials": {"cell_angstrom": [10.5, 10.5, 29.0], "elements": "O O O O Si O O Si O O O Si O O Si O O Si O O O O O O O O O O Si O Si O Si O O Si O Si O O O O Si O Si O O Si O O Si Si Si O O Si O O O O O Si Si O Si Si O Si Si Si O O O O O O O O O O Hf Hf Hf Hf Hf O Hf O O Hf Hf O O O O O O O O Hf O O O Hf Hf O Hf O O Hf Hf O Hf O O Hf O O O O O O Hf O O Hf Hf Hf O O Hf Hf Hf O Hf O O O O O O O O O O O O Sc Al Sc Al O O O O O O O Sc O O Al Al Sc", "tags": "01000010101100001000110010110110011101110110101010101000111111100011011021212121222121112212122222112212122111122221211112211211211122221111122111111111111111111111", "positions_angstrom": [[1.927, 1.31, 7.844], [7.999, 9.464, 12.668], [3.949, 4.829, 6.073], [0.362, 1.265, 5.723], [1.901, 1.433, 6.211], [4.692, 8.739, 5.589], [6.152, 6.85, 12.057], [2.369, 4.428, 6.203], [10.5, 2.763, 12.772], [0.579, 6.617, 7.647], [9.47, 6.199, 11.988], [6.133, 6.851, 10.441], [9.398, 4.539, 7.424], [5.057, 4.369, 8.274], [8.849, 8.543, 6.269], [2.846, 0.21, 5.697], [1.426, 0.17, 9.948], [0.757, 1.27, 8.961], [10.086, 7.746, 5.548], [2.122, 8.178, 6.068], [9.063, 1.054, 11.409], [1.599, 0.573, 12.58], [7.41, 8.107, 5.636], [7.438, 3.297, 8.649], [5.438, 2.685, 10.249], [5.612, 6.641, 6.883], [5.053, 7.883, 9.764], [2.808, 9.086, 11.398], [5.364, 5.053, 6.843], [5.071, 8.6, 16.685], [3.1, 2.262, 16.014], [6.166, 9.104, 7.707], [8.04, 3.655, 7.172], [7.644, 2.085, 14.795], [0.15, 5.344, 9.762], [8.656, 8.3, 9.439], [9.86, 1.13, 8.156], [9.768, 2.537, 11.342], [5.014, 5.982, 14.927], [0.592, 8.437, 16.105], [2.357, 2.89, 5.65], [7.988, 9.679, 10.018], [1.109, 9.442, 14.906], [6.804, 4.389, 6.362], [7.771, 3.705, 15.241], [1.598, 4.3, 7.659], [3.618, 7.446, 13.183], [5.981, 8.136, 6.399], [6.389, 0.769, 11.748], [1.528, 5.65, 5.448], [5.18, 1.173, 10.677], [9.491, 1.085, 6.569], [6.102, 3.856, 9.389], [8.904, 10.156, 6.117], [3.611, 9.394, 7.895], [0.962, 7.053, 6.13], [4.485, 1.424, 15.638], [10.06, 7.949, 10.147], [7.582, 7.145, 9.816], [0.317, 2.46, 10.039], [6.221, 5.177, 10.346], [7.915, 10.465, 11.448], [2.294, 7.959, 12.46], [8.875, 8.168, 7.843], [4.966, 9.235, 8.786], [0.256, 5.11, 8.162], [7.8, 5.284, 17.947], [0.063, 6.563, 10.886], [3.306, 9.262, 6.295], [2.347, 0.12, 11.284], [5.264, 0.121, 9.497], [8.444, 2.309, 6.349], [2.55, 6.598, 23.49], [6.025, 0.314, 19.952], [2.545, 1.349, 23.493], [2.149, 2.399, 14.756], [6.047, 9.038, 23.548], [9.468, 0.291, 19.935], [4.294, 1.388, 21.538], [9.73, 7.797, 19.03], [9.548, 5.227, 22.018], [4.298, 2.642, 23.122], [0.799, 7.89, 23.12], [9.566, 3.972, 18.205], [7.796, 7.891, 23.12], [7.794, 7.718, 17.308], [0.839, 6.554, 19.354], [9.667, 1.798, 17.823], [7.797, 1.391, 21.537], [0.798, 2.64, 23.121], [7.868, 6.793, 19.28], [2.548, 9.039, 23.552], [2.504, 0.412, 19.893], [0.799, 4.112, 21.732], [0.794, 1.39, 21.536], [2.548, 3.79, 23.55], [9.546, 6.595, 23.49], [7.795, 6.64, 21.535], [2.593, 5.435, 19.84], [5.675, 0.061, 16.719], [6.046, 6.597, 23.49], [9.548, 3.786, 23.543], [9.583, 5.37, 19.874], [2.55, 10.477, 22.023], [9.06, 1.118, 15.998], [6.047, 1.348, 23.493], [6.047, 5.227, 22.019], [8.548, 3.58, 11.223], [0.662, 10.114, 17.96], [6.091, 3.984, 18.306], [4.31, 1.34, 19.394], [7.797, 9.364, 21.732], [6.048, 10.477, 22.022], [9.548, 9.035, 23.543], [6.048, 3.789, 23.547], [2.414, 9.378, 17.477], [4.295, 6.638, 21.533], [6.633, 7.737, 14.52], [2.555, 9.849, 15.54], [2.408, 1.956, 17.473], [0.775, 3.165, 19.167], [4.297, 4.112, 21.733], [4.297, 7.889, 23.12], [4.218, 3.328, 19.097], [0.264, 0.48, 14.865], [7.798, 2.642, 23.121], [6.112, 7.032, 16.43], [7.738, 1.157, 19.263], [4.298, 9.362, 21.733], [7.838, 3.126, 19.146], [0.687, 1.172, 19.294], [4.455, 6.759, 19.411], [9.549, 10.477, 22.02], [0.801, 9.363, 21.734], [2.548, 5.226, 22.02], [7.797, 4.113, 21.731], [8.777, 9.65, 15.436], [7.74, 0.159, 17.406], [6.082, 7.813, 19.379], [0.73, 5.293, 17.808], [7.81, 4.754, 14.074], [9.548, 1.345, 23.493], [0.796, 6.638, 21.536], [9.09, 3.516, 16.178], [4.959, 5.788, 17.695], [1.22, 8.604, 13.532], [5.926, 1.843, 17.993], [9.472, 8.809, 17.246], [1.018, 1.711, 13.68], [5.736, 1.564, 13.841], [4.875, 4.294, 15.179], [6.406, 3.987, 16.162], [3.726, 1.059, 11.333], [6.026, 5.298, 19.931], [2.595, 7.743, 18.689], [3.597, 3.826, 16.316], [4.06, 10.425, 17.958], [1.507, 6.832, 11.584], [2.435, 3.99, 18.255], [6.254, 10.345, 14.792], [5.139, 3.339, 13.766], [7.528, 9.213, 14.294], [5.247, 7.065, 13.557], [7.908, 5.148, 12.15]]}, "structure_after_r2SCAN": {"cell_angstrom": [10.5, 10.5, 29.0], "elements": "O O O O Si O O Si O O O Si O O Si O O Si O O O O O O O O O O Si O Si O Si O O Si O Si O O O O Si O Si O O Si O O Si Si Si O O Si O O O O O Si Si O Si Si O Si Si Si O O O O O O O O O O Hf Hf Hf Hf Hf O Hf O O Hf Hf O O O O O O O O Hf O O O Hf Hf O Hf O O Hf Hf O Hf O O Hf O O O O O O Hf O O Hf Hf Hf O O Hf Hf Hf O Hf O O O O O O O O O O O O Sc Al Sc Al O O O O O O O Sc O O Al Al Sc", "tags": "01000010101100001000110010110110011101110110101010101000111111100011011021212121222121112212122222112212122111122221211112211211211122221111122111111111111111111111", "positions_angstrom": [[1.927, 1.31, 7.844], [7.97, 9.378, 12.63], [3.949, 4.829, 6.073], [0.362, 1.265, 5.723], [1.901, 1.433, 6.211], [4.692, 8.739, 5.589], [6.138, 6.827, 12.024], [2.369, 4.428, 6.203], [10.414, 2.681, 12.778], [0.579, 6.617, 7.647], [9.496, 6.155, 12.008], [6.132, 6.83, 10.418], [9.398, 4.539, 7.424], [5.057, 4.369, 8.274], [8.849, 8.543, 6.269], [2.846, 0.21, 5.697], [1.452, 0.181, 9.95], [0.757, 1.27, 8.961], [10.086, 7.746, 5.548], [2.122, 8.178, 6.068], [9.046, 0.999, 11.373], [1.616, 0.546, 12.594], [7.41, 8.107, 5.636], [7.438, 3.297, 8.649], [5.43, 2.671, 10.243], [5.612, 6.641, 6.883], [5.065, 7.879, 9.749], [2.793, 9.06, 11.389], [5.364, 5.053, 6.843], [5.039, 8.306, 16.559], [2.988, 2.008, 15.997], [6.166, 9.104, 7.707], [8.04, 3.655, 7.172], [7.449, 1.855, 14.685], [0.143, 5.326, 9.758], [8.658, 8.265, 9.436], [9.86, 1.13, 8.156], [9.734, 2.49, 11.321], [4.896, 5.761, 14.796], [0.449, 8.253, 16.046], [2.357, 2.89, 5.65], [7.966, 9.634, 9.993], [0.984, 9.297, 14.893], [6.804, 4.389, 6.362], [7.565, 3.479, 15.095], [1.598, 4.3, 7.659], [3.615, 7.41, 13.149], [5.981, 8.136, 6.399], [6.392, 0.706, 11.707], [1.528, 5.65, 5.448], [5.188, 1.157, 10.663], [9.491, 1.085, 6.569], [6.097, 3.838, 9.382], [8.904, 10.156, 6.117], [3.611, 9.394, 7.895], [0.962, 7.053, 6.13], [4.316, 1.145, 15.548], [10.056, 7.92, 10.158], [7.593, 7.093, 9.799], [0.317, 2.446, 10.046], [6.219, 5.155, 10.332], [7.902, 10.406, 11.431], [2.289, 7.912, 12.433], [8.875, 8.168, 7.843], [4.966, 9.235, 8.786], [0.256, 5.11, 8.162], [7.501, 5.16, 17.767], [0.068, 6.531, 10.889], [3.306, 9.262, 6.295], [2.356, 0.099, 11.294], [5.242, 0.141, 9.455], [8.444, 2.309, 6.349], [2.285, 6.384, 23.353], [5.775, 0.12, 19.829], [2.281, 1.134, 23.356], [1.902, 2.255, 14.88], [5.783, 8.824, 23.412], [9.185, 0.112, 19.806], [4.03, 1.174, 21.402], [9.543, 7.615, 18.97], [9.284, 5.012, 21.882], [4.033, 2.427, 22.986], [0.534, 7.676, 22.983], [9.333, 3.808, 18.053], [7.532, 7.677, 22.983], [7.634, 7.579, 17.273], [0.615, 6.358, 19.229], [9.452, 1.679, 17.726], [7.532, 1.176, 21.401], [0.534, 2.426, 22.984], [7.662, 6.614, 19.18], [2.284, 8.824, 23.415], [2.219, 0.105, 19.693], [0.535, 3.898, 21.595], [0.529, 1.175, 21.4], [2.284, 3.575, 23.413], [9.282, 6.381, 23.354], [7.53, 6.426, 21.399], [2.353, 5.222, 19.71], [5.512, -0.239, 16.615], [5.782, 6.383, 23.354], [9.284, 3.572, 23.407], [9.315, 5.16, 19.728], [2.286, 10.262, 21.887], [8.882, 0.942, 15.917], [5.783, 1.134, 23.356], [5.783, 5.013, 21.883], [8.544, 3.552, 11.144], [0.34, 10.01, 17.82], [5.806, 3.78, 18.17], [4.044, 1.13, 19.225], [7.533, 9.149, 21.596], [5.783, 10.263, 21.886], [9.284, 8.821, 23.407], [5.784, 3.574, 23.41], [2.161, 9.286, 17.535], [4.031, 6.424, 21.397], [6.643, 7.474, 14.479], [2.379, 9.748, 15.598], [2.379, 1.65, 17.486], [0.581, 2.985, 19.022], [4.033, 3.897, 21.596], [4.033, 7.675, 22.984], [3.981, 3.136, 19.034], [0.103, 0.302, 14.782], [7.534, 2.427, 22.984], [6.055, 6.717, 16.352], [7.456, 1.003, 19.154], [4.033, 9.147, 21.597], [7.581, 2.972, 18.984], [0.402, 1.003, 19.201], [4.243, 6.574, 19.274], [9.285, 10.262, 21.884], [0.537, 9.149, 21.597], [2.284, 5.012, 21.883], [7.533, 3.899, 21.595], [8.628, 9.48, 15.38], [7.536, 0.01, 17.302], [5.87, 7.607, 19.297], [0.488, 5.111, 17.675], [7.604, 4.524, 13.923], [9.284, 1.13, 23.356], [0.532, 6.423, 21.399], [8.883, 3.341, 16.036], [4.713, 5.588, 17.571], [1.191, 8.522, 13.494], [5.66, 1.646, 17.885], [9.304, 8.632, 17.168], [0.882, 1.589, 13.689], [5.518, 1.306, 13.762], [4.692, 4.081, 15.051], [6.219, 3.77, 16.024], [3.769, 0.996, 11.387], [5.768, 5.09, 19.802], [2.322, 7.563, 18.619], [3.525, 3.56, 16.291], [3.952, 10.088, 17.901], [1.534, 6.783, 11.538], [2.231, 3.817, 18.163], [6.069, 10.067, 14.663], [4.894, 3.072, 13.677], [7.423, 9.014, 14.218], [5.208, 6.916, 13.518], [7.908, 5.114, 12.081]]}, "run_times": ["melt and quench of 2 cells with the learned potential PET-MAD, 64 runs (164 atoms): 2,060 to 5,225 s each on 4 vCPUs (AMD EPYC, Intel Xeon).", "r²SCAN relaxation, 128 runs (164 atoms): 98 to 963 s each on 16 vCPUs (AMD EPYC, Intel Xeon).", "HSE06 single point, 4 runs (164 atoms): 377 to 1,376 s each on 16 vCPUs (AMD EPYC, Intel Xeon)."]}